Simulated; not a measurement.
{"formula": "Pb5Zr2Ti3O15", "space_group": "Pmm2", "property": "electronic permittivity and Born charges", "method": {"name": "HSE06 perturbation theory, with the ions held, on the structure from r²SCAN", "program": "dft", "known_error": "In our tests of HSE06 on 19 crystals without moments, the electronic permittivity was typically 2% from the measured one, and at worst 35% too low."}, "notes": ["Those differ slightly, which adds to the error of any difference between the runs, and can by itself fail a check.", "The indices and the reflectance, at normal incidence, hold well below the gap and above the vibrations, and the polarisability is by Clausius and Mossotti's relation. A single permittivity is a mean over directions, and the single index and the reflectance follow from the mean electronic permittivity. The principal indices are listed lowest first, and the birefringence is their spread.", "Tensors have x along a and y in the plane of a and b, and a Born tensor is that of the atom at its site's listed position, with a row for each direction of the field. An element's sites are numbered in the structure's order.", "The structure's stability wasn't tested in HSE06.", "The values leave out spin–orbit coupling.", "The remaining notes are on the crystal's structure and ground state.", "The gap in r²SCAN is typically 20 to 30% too narrow, by our tests."], "caution": "Some of these results are doubtful; see the notes after them.", "structure": {"cell": {"a": 3.986, "b": 19.749, "c": 4.356}, "sites": [["Pb", "1a", 0, 0, 0], ["Pb", "2g", 0, 0.2096, -0.0001], ["Pb", "2g", 0, 0.4034, -0.0016], ["Zr", "2h", 0.5, 0.1049, 0.4406], ["Ti", "1d", 0.5, 0.5, 0.447], ["Ti", "2h", 0.5, 0.3066, 0.4475], ["O", "1b", 0, 0.5, 0.3573], ["O", "1c", 0.5, 0, 0.3588], ["O", "1d", 0.5, 0.5, 0.8467], ["O", "2g", 0, 0.1051, 0.3404], ["O", "2g", 0, 0.3064, 0.3561], ["O", "2h", 0.5, 0.1039, 0.89], ["O", "2h", 0.5, 0.2108, 0.3495], ["O", "2h", 0.5, 0.3062, 0.8479], ["O", "2h", 0.5, 0.4034, 0.3455]], "relaxed_in": "r²SCAN", "starting_structure": "a calculated one from the Materials Project"}, "values": {"electronic_permittivity": 5.42, "refractive_index": 2.33, "principal_refractive_indices": [2.299, 2.337, 2.349], "birefringence": 0.05, "reflectance_below_the_gap": 0.159, "electronic_polarisability_Å3_per_formula_unit": 48.8, "electronic_permittivity_tensor": [[5.46, 0, 0], [0, 5.52, 0], [0, 0, 5.29]], "born_charges_e": [{"site": "Pb1", "mean": 3.57, "tensor": [[3.86, 0, 0], [0, 4.02, 0], [0, 0, 2.85]]}, {"site": "Pb2", "mean": 3.51, "tensor": [[3.71, 0, 0], [0, 3.78, 0.08], [0, -0.16, 3.04]]}, {"site": "Pb3", "mean": 3.47, "tensor": [[3.6, 0, 0], [0, 3.52, 0], [0, -0.02, 3.28]]}, {"site": "Zr", "mean": 5.58, "tensor": [[5.52, 0, 0], [0, 5.57, -0.03], [0, 0.07, 5.63]]}, {"site": "Ti1", "mean": 5.27, "tensor": [[5.31, 0, 0], [0, 5.45, 0], [0, 0, 5.05]]}, {"site": "Ti2", "mean": 5.24, "tensor": [[5.27, 0, 0], [0, 5.39, 0], [0, 0.1, 5.05]]}, {"site": "O1", "mean": -3.03, "tensor": [[-4.34, 0, 0], [0, -2.58, 0], [0, 0, -2.17]]}, {"site": "O2", "mean": -3.07, "tensor": [[-2.65, 0, 0], [0, -4.35, 0], [0, 0, -2.2]]}, {"site": "O3", "mean": -2.66, "tensor": [[-1.99, 0, 0], [0, -1.81, 0], [0, 0, -4.17]]}, {"site": "O4", "mean": -3.08, "tensor": [[-4.42, 0, 0], [0, -2.74, -0.02], [0, 0.01, -2.07]]}, {"site": "O5", "mean": -3.02, "tensor": [[-4.32, 0, 0], [0, -2.59, -0.04], [0, 0.01, -2.14]]}, {"site": "O6", "mean": -2.95, "tensor": [[-2.21, 0, 0], [0, -2.45, 0.03], [0, 0.02, -4.19]]}, {"site": "O7", "mean": -3.06, "tensor": [[-2.65, 0, 0], [0, -4.44, -0.2], [0, -0.23, -2.09]]}, {"site": "O8", "mean": -2.67, "tensor": [[-2.01, 0, 0], [0, -1.82, 0], [0, 0.02, -4.19]]}, {"site": "O9", "mean": -3.06, "tensor": [[-2.59, 0, 0], [0, -4.57, -0.01], [0, -0.02, -2.01]]}]}, "measured": ["Measured on PbZr0.4Ti0.6O3 (alloy, P4mm): refractive index 2.5 (film, at 800 nm, ellipsometry)."], "ground_state": {"method": "r²SCAN", "program": "dft", "energy_above_hull_meV_per_atom": 27, "magnetic_order": "none"}, "notes_on_the_results": {"notes": ["The field's k-mesh was a little too coarse. So HSE06's response is corrected by two thirds of the change that r²SCAN shows from that mesh to a converged one, since HSE06's electronic permittivity changed by about that share in our tests. Uncorrected, the mean electronic permittivity is 5.40."]}, "run_times": {"this_property": ["HSE06 single point (25 atoms, 18 k-points): 34 s on 16 vCPUs (AMD EPYC).", "HSE06 DFPT permittivity and Born charges with their ground state (25 atoms, 18 k-points): 14 min on 32 vCPUs (AMD EPYC).", "r²SCAN DFPT permittivity and Born charges with their ground state (25 atoms, 18 k-points): 1.8 min on 16 vCPUs (AMD EPYC).", "r²SCAN DFPT permittivity and Born charges with their ground state (25 atoms, 40 k-points, further k-points of its own for the field's response): 25 s on 16 vCPUs (AMD EPYC).", "Together these used 8.0 vCPU-hours."]}}